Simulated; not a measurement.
{"formula": "Ag2SO4", "space_group": "I-42m", "property": "effective masses", "method": {"name": "r²SCAN without spin–orbit coupling or phonons, as the bare bands' conductivity masses, averaged over each edge's carriers at 300 K", "program": "The DFT code and BoltzTraP2 26.3.1"}, "notes": ["A carrier's mass is the harmonic mean over directions.", "The distance to the next band is the least at one k-point, among the states within 0.1 eV of the edge.", "Coordinates of k are in the reciprocal axes of the conventional cell.", "The remaining notes are on the crystal's structure and ground state.", "r²SCAN puts Cu's and Ag's filled d levels too high, so such a compound's gap is typically 0.8 to 1.5 eV too narrow, and can close."], "caution": "Some of these results are doubtful; see the notes after them.", "structure": {"cell": {"a": 5.953, "c": 5.959}, "sites": [["Ag", "4d", 0, 0.5, 0.25], ["S", "2a", 0, 0, 0], ["O", "8i", 0.1459, 0.1459, 0.141]], "relaxed_in": "r²SCAN", "starting_structure": "a calculated one from the Alexandria database"}, "values": {"electron_mass_mₑ": 0.5, "electron_masses_by_direction_mₑ": {"in the ab plane": 0.45, "along c": 0.64}, "electron_density_of_states_mass_mₑ": 0.5, "effective_density_of_conduction_states_at_300_K_per_cm3": 8.9e+18, "conduction_bottom_at": "Γ", "distance_to_the_next_conduction_band_eV": 4.45, "hole_mass_mₑ": 1.1, "hole_masses_by_direction_mₑ": {"in the ab plane": 0.88, "along c": 2.3}, "hole_density_of_states_mass_mₑ": 1.2, "effective_density_of_valence_states_at_300_K_per_cm3": 3.2e+19, "valence_top_at": "zone-boundary point k = (0, 0, 1)", "distance_to_the_next_valence_band_eV": 1.19}, "ground_state": {"method": "r²SCAN", "program": "dft", "energy_above_hull_meV_per_atom": 26, "magnetic_order": "none"}, "notes_on_the_results": {"notes": ["The gap of these bands, 1.34 eV, is well under HSE06's with spin–orbit coupling, 2.60, so their edges may be other states than the real ones, or have other shapes.", "The remaining notes are on the crystal's structure and ground state.", "The crystal lies 26 meV per atom above another structure of this formula, one from the Materials Project in space group Fddd."], "on_the_method": {"known_error": "These bands' gap is far from HSE06's, which our tests don't cover, and a light band's mass can then be off by a factor of two or more."}}, "run_times": {"this_property": ["r²SCAN single point with band energies, 4 runs (7 atoms, 5×5×5 k-mesh): from 6 s (bands at 19 k-points) to 17 s (bands at 109 k-points) on 4 vCPUs (AMD EPYC), summing to 45 s.", "r²SCAN single point with band energies, 2 runs (7 atoms, 5×5×5 k-mesh, bands at 320 k-points): 7 to 8 s each on 16 vCPUs (AMD EPYC).", "BoltzTraP2, band interpolation and Boltzmann transport (7 atoms, 2 bands, 252 irreducible k-points): 11 s on 4 vCPUs (Intel Xeon).", "Together these used 7.7 vCPU-minutes."]}}